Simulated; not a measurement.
{"formula": "RbAg3S2", "space_group": "C2/m", "property": "phonon spectrum", "method": {"name": "harmonic phonons by finite displacements in r²SCAN", "program": "The DFT code for the forces and phonopy 4.13 for the interpolation, with our own scripts for the force constants and sums", "known_error": "In our tests of r²SCAN on insulators without moments, the highest optical frequency at Γ, without any longitudinal shift, was typically 1.3% from the measured one (91 crystals) and the entropy at 298 K 1.2% (62), with nine in ten within about 6 and 4%, but one soft polar mode was 30% too low."}, "notes": ["The force constants are from frozen waves at 6 distinct wavevectors, on a superlattice that is at least 8 Å across.", "The LO–TO splitting is from Born charges and ε∞ found by perturbation theory with r²SCAN.", "On a superlattice under 10 Å across the displacements may be off by 5% or more, since it has few of the long waves on which they rest.", "The sums over the modes are given whether or not the crystal survives to each temperature, and leave out anharmonicity and thermal expansion.", "An instability between the calculated wavevectors could be missed, as could a weak one to a uniform strain.", "The Debye temperature is that of a Debye spectrum with the same mean frequency, and can lie far from the usual one, which rests on the sound waves.", "The dispersion's lines are in the reciprocal axes of the conventional cell, and run from Γ up to the wave that doubles the primitive cell. A point with * is interpolated, which is least sure for the lowest branches, and can make a real mode imaginary. At ζ = 0 the longitudinal modes have their shift for that direction. On a superlattice under 10 Å across, a low mode with * can be off by half or more, as one was in our test of HfVGe.", "Wavevectors q are in the reciprocal axes of the conventional cell.", "The remaining notes are on the crystal's structure and ground state.", "r²SCAN puts Cu's and Ag's filled d levels too high, so such a compound's gap is typically 0.6 to 1.1 eV too narrow, and can close."], "caution": "The crystal's structure or ground state is in some doubt; see the notes after the results.", "structure": {"cell": {"a": 16.073, "b": 4.298, "c": 8.858, "beta": 114.34}, "sites": [["Rb", "4i", 0.1329, 0, 0.0414], ["Ag", "4i", 0.0604, 0, 0.4054], ["Ag", "4i", 0.3111, 0, 0.5865], ["Ag", "4i", 0.4025, 0, 0.3493], ["S", "4i", 0.1967, 0, 0.704], ["S", "4i", 0.4805, 0, 0.773]], "relaxed_in": "r²SCAN", "starting_structure": "a calculated one from the Materials Project"}, "values": {"has_imaginary_modes": false, "highest_frequency_cm-1": 275, "optical_frequencies_at_gamma_cm-1": [32, 36, 41, 43, 46, 53, 57, 58, 59, 61, 63, 71, 75, 75, 81, 82, 88, 91, 91, 92, 98, 143, 169, 170, 184, 189, 201, 205, 219, 237, 243, 269, 274], "frequencies_at_zone_boundary_cm-1": {"q = (1, 0, 1/2)": [17, 24, 29, 32, 41, 42, 42, 58, 59, 61, 62, 62, 64, 66, 70, 72, 73, 80, 81, 86, 89, 90, 94, 104, 141, 166, 170, 182, 182, 205, 213, 227, 250, 250, 268, 275], "q = (1/2, 1/2, 0)": [20, 30, 36, 38, 43, 46, 50, 54, 57, 60, 62, 65, 68, 71, 72, 74, 76, 80, 84, 87, 93, 96, 97, 98, 183, 185, 203, 219, 222, 229, 232, 235, 248, 252, 263, 263], "q = (1/2, 1/2, 1/2)": [22, 29, 36, 38, 43, 47, 49, 51, 57, 58, 63, 65, 70, 71, 74, 74, 77, 80, 83, 90, 92, 95, 98, 98, 182, 184, 211, 211, 227, 227, 233, 233, 249, 252, 263, 263], "q = (0, 0, 1/2)": [24, 26, 34, 35, 35, 44, 44, 46, 49, 55, 56, 56, 59, 69, 71, 73, 75, 78, 83, 85, 90, 96, 97, 100, 141, 170, 184, 186, 198, 200, 215, 219, 240, 244, 267, 275], "q = (1, 0, 0)": [25, 27, 35, 37, 41, 45, 48, 51, 51, 55, 58, 61, 66, 68, 73, 74, 77, 79, 80, 85, 86, 90, 93, 104, 144, 166, 175, 180, 187, 205, 212, 227, 249, 257, 268, 272]}, "dispersion_cm-1": {"(ζ, 0, 0)": {"ζ = 0": [0, 0, 0, 32, 36, 41, 43, 46, 53, 58, 59, 60, 61, 63, 71, 75, 75, 81, 82, 89, 91, 92, 92, 98, 143, 169, 177, 184, 189, 201, 214, 219, 243, 258, 269, 274], "ζ = 1/2*": [18, 18, 33, 34, 36, 42, 45, 48, 54, 56, 56, 60, 61, 70, 71, 74, 76, 80, 81, 87, 89, 90, 94, 101, 144, 168, 176, 182, 188, 203, 213, 223, 246, 258, 268, 274], "ζ = 1": [25, 27, 35, 37, 41, 45, 48, 51, 51, 55, 58, 61, 66, 68, 73, 74, 77, 79, 80, 85, 86, 90, 93, 104, 144, 166, 175, 180, 187, 205, 212, 227, 249, 257, 268, 272]}, "(0, ζ, 0)": {"ζ = 0": [0, 0, 0, 32, 35, 41, 46, 46, 53, 57, 58, 59, 61, 63, 71, 75, 75, 81, 82, 88, 91, 91, 92, 98, 169, 170, 184, 189, 197, 205, 206, 219, 237, 243, 269, 274], "ζ = 1/2*": [23, 27, 35, 39, 42, 48, 51, 55, 57, 58, 61, 64, 70, 70, 73, 74, 75, 81, 85, 88, 92, 96, 96, 98, 184, 184, 204, 218, 221, 230, 231, 235, 248, 252, 263, 263], "ζ = 1": [25, 27, 35, 37, 41, 45, 48, 51, 51, 55, 58, 61, 66, 68, 73, 74, 77, 79, 80, 85, 86, 90, 93, 104, 144, 166, 175, 180, 187, 205, 212, 227, 249, 257, 268, 272]}, "(0, 0, ζ)": {"ζ = 0": [0, 0, 0, 32, 37, 41, 43, 46, 53, 58, 58, 59, 61, 63, 71, 75, 75, 81, 82, 90, 91, 92, 98, 101, 143, 169, 184, 189, 198, 201, 214, 219, 238, 243, 269, 274], "ζ = 1/4*": [14, 16, 28, 34, 35, 40, 43, 47, 52, 54, 57, 57, 59, 70, 70, 73, 77, 77, 82, 87, 91, 94, 97, 101, 142, 170, 185, 186, 198, 201, 215, 219, 239, 243, 268, 275], "ζ = 1/2": [24, 26, 34, 35, 35, 44, 44, 46, 49, 55, 56, 56, 59, 69, 71, 73, 75, 78, 83, 85, 90, 96, 97, 100, 141, 170, 184, 186, 198, 200, 215, 219, 240, 244, 267, 275]}}, "density_of_states": {"bin_width_cm-1": 20, "percent_of_modes": [1, 11, 16, 21, 17, 1, 0, 1, 3, 6, 7, 6, 5, 6]}, "mean_frequency_cm-1": 116, "mean_frequency_by_element_cm-1": {"Rb": 69, "Ag": 76, "S": 200}, "debye_temperature_of_the_mean_frequency_K": 222, "widest_gap_cm-1": 37, "branch_groups": [{"branches": 24, "range_cm-1": [0, 104], "kinetic_energy_percent": {"Ag": 68, "Rb": 25}}, {"branches": 12, "range_cm-1": [141, 275], "kinetic_energy_percent": {"S": 86, "Ag": 13}}], "zero_point_energy_meV_per_atom": 21.5, "vibrational_free_energy_meV_per_atom": {"50 K": 20, "100 K": 11, "200 K": -20, "298 K": -62, "600 K": -235, "1000 K": -524}, "vibrational_entropy_J_per_K_mol_atoms": {"50 K": 10.3, "100 K": 21.6, "200 K": 36.4, "298 K": 45.8, "600 K": 62.9, "1000 K": 75.6}, "isochoric_heat_capacity_J_per_K_mol_atoms": {"50 K": 13.2, "100 K": 19.3, "200 K": 23.1, "298 K": 24.0, "600 K": 24.7, "1000 K": 24.9}, "isochoric_specific_heat_at_298_K_J_per_g_K": 0.305, "mean_on_site_force_constant_N_per_m": {"Rb": 26, "Ag": 52, "S": 83}, "rms_displacement_along_one_axis_at_298_K_Å": {"Rb": 0.157, "Ag": 0.172, "S": 0.138}, "rms_displacement_along_one_axis_at_0_K_Å": {"Rb": 0.056, "Ag": 0.053, "S": 0.059}, "rms_displacement_by_axis_at_298_K_Å": {"Rb": {"a": 0.166, "b": 0.157, "c": 0.161}, "Ag": {"a": 0.168, "b": 0.164, "c": 0.174}, "S": {"a": 0.133, "b": 0.139, "c": 0.147}}}, "ground_state": {"method": "r²SCAN", "program": "dft", "energy_above_hull_meV_per_atom": 9, "magnetic_order": "none"}, "notes_on_the_results": {"notes": ["The optical frequencies at Γ are without the shift of the longitudinal modes, which takes none above the highest.", "The zone's boundary is listed only where a wave doubles the cell. The softest mode there has 77% of its kinetic energy on Ag, 12% on Rb and 11% on S, and moves the atoms mostly along b.", "The remaining notes are on the crystal's structure and ground state.", "Another structure of this formula, one from OQMD in space group P-3m1, lies 6 meV per atom below the crystal."]}, "run_times": {"this_property": ["r²SCAN single point, 97 runs: from 21 s (12 atoms, 256 k-points) to 1.7 min (24 atoms, 128 k-points) on 16 vCPUs (AMD EPYC), summing to 84 min.", "r²SCAN DFPT permittivity and Born charges with their ground state (12 atoms, 144 k-points, 576-point k-mesh for the density and further k-points of its own for the field's response): 3.6 min on 16 vCPUs (AMD EPYC).", "phonopy, phonon spectrum and thermal properties from given force constants (12 atoms): 12 s on 4 vCPUs (Intel Xeon).", "phonopy, phonon density of states from given force constants (12 atoms): 5 s on 4 vCPUs (Intel Xeon).", "phonopy, phonon dispersion from given force constants (12 atoms): 1 s on 4 vCPUs (Intel Xeon).", "Together these used 23 vCPU-hours."]}}